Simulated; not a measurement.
{"material": "amorphous SiO₂/largely crystalline HfO₂ with an oxide layer of 75% Ba and 25% Mg", "family": "dipole layers between amorphous silica and largely crystalline hafnia", "design": {"dopant": "Ba", "codopant": "Mg", "share": 25}, "added_cations_1e14_per_cm2": {"Ba": 5.44, "Mg": 1.81}, "method": "Learned potentials made this structure. NEP89 quenched the two films, and PET-MAD relaxed them, and then, with every mass set to 25 u, melted the middle of the stack at 5000 K, held it at 3200 K for 4.5 ps, cooled it to 1400 K in 9 ps and then to 100 K, and relaxed it. r²SCAN at 500 eV (PAW, Γ point, dipole correction) then relaxed it for up to 12 steps, towards 0.12 eV/Å. Atoms tagged 0 stayed where the potentials put them, and those tagged 2 moved as one body. The undoped stacks' and crystalline oxides' values were calculated beforehand in the DFT code, with the same PAW files. A threshold shift is the vacuum step of a blank, which is the same stack with a layer of HfO₂, less this stack's.", "check_against_measurements": "This method missed its check: for six elements, differences between mean shifts were 0.32 V off, where 0.25 was allowed and predicting no change gives 0.44. That supports a large change's direction, and not its size. The other quantities are unchecked. No measured shift was compared for Ba.", "limits": "There is no silicon channel, gate metal or fixed charge, and the layer was put at the interface by hand. The potentials have no explicit long-range electrostatics. PET-MAD's energies favour large dipoles more than r²SCAN's do, so it probably exaggerates differences between layers. The slab's free faces can set its gap. The melt's height is fixed by an assumed volume for each oxide, which the added thickness mostly repeats.", "note": "This is one small glass. Its step scatters from glass to glass by 0.6 to 1.2 V, depending on the layer, so only the mean of many is a prediction. A state's shares are as the DFT code divides it among the atoms, and another division would give other shares.", "zero_of_the_shifts": "The blank only adds HfO₂ to HfO₂, which should shift nothing, yet its vacuum step lies 0.26 ± 0.05 V from that of the stack with no layer, for an unknown cause. So the zero of these shifts is unsure by about that much, and those from the blank were mostly more negative than the measured ones.", "threshold_shift_of_all_cells_V": {"mean": -1.314, "standard_error": 0.082, "cells": 126, "mean_from_the_stack_with_no_layer": -1.048}, "r2SCAN": {"vacuum_step_hafnia_less_silica_eV": -0.034, "slab_gap_eV": 3.243, "highest_filled_state_shares": {"O": 0.89, "Si": 0.01, "Hf": 0.0, "Ba": 0.09, "Mg": 0.01}, "lowest_empty_state_shares": {"O": 0.62, "Si": 0.15, "Hf": 0.0, "Ba": 0.18, "Mg": 0.05}, "threshold_shift_V": -1.742, "largest_force_left_eV_per_angstrom": 0.07, "dopants": {"Ba": {"effective_coordination_number": 4.75, "oxygen_bond_angstrom": 2.645, "share_of_its_oxygens_on_Si": 0.75, "share_of_its_oxygens_on_Hf": 0.42}, "Mg": {"effective_coordination_number": 3.49, "oxygen_bond_angstrom": 1.985, "share_of_its_oxygens_on_Si": 0.71, "share_of_its_oxygens_on_Hf": 0.14}}, "Si_O_Si_bridges": 40, "oxygens_on_one_Si": 16, "O_O_bonds": 0}, "structure_from_the_learned_potentials": {"cell_angstrom": [10.5, 10.5, 30.0], "elements": "O O Si O Si Si Si O O O O Si O O O O O O O Si O Si O Si O Si Si O O Si O Si O O O O O Si O O Si O Si Si O O Si O O O O Si Si O O O Si O Si O O O O O O O O Si O Si Si O O O O O Hf O O Hf Hf Hf O O Hf O O O O O Hf O O Hf Hf Hf Hf O O O O O Hf O Hf O O O Hf O O O O O O O Hf Hf Hf Hf Hf O Hf Hf O O O O O O Hf O O Hf O O O Hf O O Hf O O O O Ba O O Ba O Mg O O Ba O O Ba Ba Ba Mg", "tags": "1010111001001001011010101001001001000011101110100000010011100111011000101121211111112112222112121211112112212112222211111121211111112111122111111111111111111111", "positions_angstrom": [[4.269, 6.518, 10.907], [4.858, 1.587, 7.798], [5.12, 7.038, 9.635], [4.294, 5.002, 6.877], [3.026, 2.715, 15.275], [4.232, 3.698, 12.641], [8.124, 1.049, 16.623], [9.667, 4.363, 6.281], [8.791, 8.791, 8.424], [4.148, 3.044, 14.127], [9.619, 6.216, 7.944], [8.195, 3.984, 6.902], [2.804, 3.935, 12.009], [8.882, 0.385, 5.33], [7.023, 5.058, 6.546], [10.083, 3.165, 10.505], [2.601, 3.229, 6.065], [5.202, 2.699, 11.813], [10.161, 7.922, 12.735], [2.325, 1.642, 6.166], [1.231, 7.834, 14.994], [7.65, 1.052, 6.176], [3.36, 1.21, 10.093], [9.894, 7.629, 8.681], [7.44, 2.383, 10.673], [5.708, 5.776, 7.133], [1.197, 8.036, 6.405], [8.49, 6.352, 12.094], [0.794, 8.129, 8.002], [0.125, 5.529, 6.851], [6.039, 8.295, 10.167], [8.999, 10.402, 8.43], [2.305, 1.253, 7.769], [0.598, 5.541, 11.726], [0.942, 1.291, 5.423], [7.701, 0.554, 7.728], [5.988, 5.991, 8.721], [3.509, 1.893, 8.676], [7.776, 8.912, 12.299], [5.401, 8.04, 12.656], [4.471, 6.655, 12.531], [0.524, 9.231, 5.552], [6.309, 8.996, 11.632], [6.498, 1.718, 11.845], [2.691, 4.063, 16.168], [8.339, 3.732, 8.499], [2.645, 8.287, 14.406], [3.242, 3.494, 8.685], [4.696, 9.592, 7.242], [5.389, 7.23, 6.472], [7.774, 2.646, 6.123], [4.857, 0.524, 6.54], [4.173, 8.086, 7.149], [8.222, 7.449, 14.63], [3.883, 7.493, 8.643], [3.593, 0.827, 5.557], [8.781, 2.599, 9.766], [3.707, 1.483, 16.069], [10.048, 6.692, 11.627], [1.544, 5.079, 7.511], [6.196, 0.616, 5.642], [1.591, 2.3, 14.688], [5.038, 5.179, 12.944], [10.176, 7.501, 10.229], [0.556, 6.672, 5.784], [9.187, 0.911, 9.686], [3.137, 6.982, 13.367], [10.387, 0.167, 5.91], [2.803, 8.039, 6.289], [2.924, 4.26, 7.28], [8.542, 7.694, 13.123], [10.269, 0.291, 7.52], [5.001, 2.79, 21.408], [8.465, 1.081, 21.864], [6.069, 4.544, 22.847], [5.66, 1.081, 18.763], [1.794, 6.291, 23.823], [4.972, 6.304, 21.478], [9.562, 0.984, 15.899], [1.688, 6.449, 19.96], [6.462, 6.381, 18.497], [3.617, 0.904, 17.99], [3.922, 2.87, 18.551], [8.473, 8.05, 21.877], [9.479, 1.042, 23.601], [7.737, 4.714, 18.104], [0.644, 1.001, 20.651], [6.068, 1.044, 22.854], [8.265, 2.792, 23.948], [3.124, 8.042, 23.785], [6.957, 6.297, 22.228], [4.814, 9.844, 17.311], [3.678, 8.34, 15.65], [1.794, 9.788, 23.827], [4.052, 8.068, 21.926], [6.958, 2.793, 22.229], [1.753, 2.581, 19.801], [8.263, 6.286, 23.944], [7.576, 6.341, 20.273], [10.066, 9.737, 19.223], [7.143, 2.303, 16.491], [2.473, 4.544, 19.889], [9.481, 4.542, 23.588], [0.584, 8.043, 20.66], [6.133, 3.044, 18.339], [3.12, 1.04, 23.774], [0.043, 2.784, 22.885], [10.16, 6.074, 19.483], [6.958, 9.794, 22.232], [8.496, 4.538, 21.838], [2.51, 6.246, 21.917], [8.263, 9.788, 23.954], [0.042, 6.29, 22.888], [0.042, 9.788, 22.896], [6.067, 8.044, 22.855], [0.754, 4.537, 24.661], [4.035, 4.532, 21.916], [4.051, 1.042, 21.943], [6.611, 9.802, 18.375], [8.826, 4.528, 19.783], [3.753, 4.785, 17.777], [8.03, 7.923, 18.184], [9.48, 8.042, 23.597], [9.12, 8.012, 19.94], [3.122, 4.544, 23.773], [2.314, 9.676, 18.132], [3.073, 0.898, 20.05], [2.538, 9.764, 21.969], [3.073, 8.047, 20.019], [4.904, 6.484, 17.198], [3.764, 8.128, 17.745], [5.022, 9.804, 21.412], [0.754, 1.042, 24.67], [9.234, 1.077, 19.983], [10.164, 3.038, 19.597], [2.802, 9.575, 13.436], [2.41, 6.484, 18.042], [1.793, 2.789, 23.821], [0.753, 8.037, 24.668], [7.633, 9.787, 20.24], [1.559, 9.742, 20.043], [5.35, 4.855, 19.281], [7.508, 2.843, 20.147], [2.547, 2.799, 21.921], [5.532, 8.158, 18.995], [1.082, 5.317, 14.398], [1.555, 1.93, 17.931], [7.228, 1.699, 13.259], [9.879, 8.778, 16.381], [5.357, 4.033, 16.79], [1.31, 4.005, 10.84], [9.744, 3.727, 15.122], [8.299, 0.932, 18.244], [2.404, 9.708, 10.982], [7.347, 10.116, 16.402], [5.945, 0.093, 11.578], [5.249, 10.407, 14.724], [9.837, 1.879, 13.355], [7.261, 4.444, 15.043], [0.378, 2.468, 16.285]]}, "structure_after_r2SCAN": {"cell_angstrom": [10.5, 10.5, 30.0], "elements": "O O Si O Si Si Si O O O O Si O O O O O O O Si O Si O Si O Si Si O O Si O Si O O O O O Si O O Si O Si Si O O Si O O O O Si Si O O O Si O Si O O O O O O O O Si O Si Si O O O O O Hf O O Hf Hf Hf O O Hf O O O O O Hf O O Hf Hf Hf Hf O O O O O Hf O Hf O O O Hf O O O O O O O Hf Hf Hf Hf Hf O Hf Hf O O O O O O Hf O O Hf O O O Hf O O Hf O O O O Ba O O Ba O Mg O O Ba O O Ba Ba Ba Mg", "tags": "1010111001001001011010101001001001000011101110100000010011100111011000101121211111112112222112121211112112212112222211111121211111112111122111111111111111111111", "positions_angstrom": [[4.273, 6.581, 10.906], [4.858, 1.587, 7.798], [5.133, 7.057, 9.63], [4.294, 5.002, 6.877], [3.065, 2.827, 15.247], [4.303, 3.781, 12.611], [8.193, 1.2, 16.584], [9.667, 4.363, 6.281], [8.791, 8.791, 8.424], [4.181, 3.148, 14.094], [9.619, 6.216, 7.944], [8.195, 3.984, 6.902], [2.904, 4.025, 11.924], [8.882, 0.385, 5.33], [7.023, 5.058, 6.546], [10.175, 3.167, 10.418], [2.601, 3.229, 6.065], [5.277, 2.767, 11.803], [10.174, 7.892, 12.722], [2.325, 1.642, 6.166], [1.259, 7.963, 14.97], [7.65, 1.052, 6.176], [3.385, 1.231, 10.095], [9.894, 7.629, 8.681], [7.533, 2.442, 10.723], [5.708, 5.776, 7.133], [1.197, 8.036, 6.405], [8.468, 6.353, 12.103], [0.794, 8.129, 8.002], [0.125, 5.529, 6.851], [6.059, 8.319, 10.132], [8.999, 10.402, 8.43], [2.305, 1.253, 7.769], [0.562, 5.486, 11.759], [0.942, 1.291, 5.423], [7.701, 0.554, 7.728], [5.988, 5.991, 8.721], [3.509, 1.893, 8.676], [7.815, 8.923, 12.236], [5.414, 8.125, 12.615], [4.493, 6.733, 12.527], [0.524, 9.231, 5.552], [6.346, 9.046, 11.589], [6.548, 1.757, 11.847], [2.743, 4.175, 16.144], [8.339, 3.732, 8.499], [2.69, 8.394, 14.417], [3.242, 3.494, 8.685], [4.696, 9.592, 7.242], [5.389, 7.23, 6.472], [7.774, 2.646, 6.123], [4.857, 0.524, 6.54], [4.173, 8.086, 7.149], [8.221, 7.532, 14.618], [3.883, 7.493, 8.643], [3.593, 0.827, 5.557], [8.83, 2.611, 9.756], [3.75, 1.598, 16.036], [10.032, 6.655, 11.63], [1.544, 5.079, 7.511], [6.196, 0.616, 5.642], [1.627, 2.423, 14.66], [5.091, 5.27, 12.928], [10.17, 7.448, 10.222], [0.556, 6.672, 5.784], [9.185, 0.918, 9.674], [3.163, 7.09, 13.351], [10.387, 0.167, 5.91], [2.803, 8.039, 6.289], [2.924, 4.26, 7.28], [8.551, 7.719, 13.104], [10.269, 0.291, 7.52], [5.103, 2.929, 21.362], [8.552, 1.232, 21.82], [6.162, 4.685, 22.805], [5.744, 1.208, 18.717], [1.888, 6.431, 23.782], [5.077, 6.444, 21.438], [9.615, 1.138, 15.826], [1.762, 6.581, 19.932], [6.527, 6.533, 18.492], [3.689, 1.024, 17.961], [3.989, 2.998, 18.543], [8.562, 8.188, 21.836], [9.573, 1.182, 23.56], [7.8, 4.889, 18.055], [0.718, 1.142, 20.63], [6.161, 1.184, 22.812], [8.359, 2.932, 23.906], [3.217, 8.183, 23.743], [7.05, 6.437, 22.187], [4.894, 9.958, 17.28], [3.728, 8.425, 15.643], [1.888, 9.928, 23.786], [4.148, 8.21, 21.891], [7.051, 2.933, 22.187], [1.831, 2.72, 19.775], [8.357, 6.427, 23.902], [7.669, 6.475, 20.238], [10.164, 9.866, 19.199], [7.252, 2.483, 16.521], [2.529, 4.682, 19.836], [9.574, 4.683, 23.547], [0.665, 8.177, 20.646], [6.178, 3.181, 18.342], [3.213, 1.18, 23.733], [0.136, 2.924, 22.844], [10.236, 6.212, 19.452], [7.051, 9.934, 22.19], [8.592, 4.668, 21.786], [2.609, 6.38, 21.877], [8.356, 9.928, 23.913], [0.135, 6.43, 22.846], [0.135, 9.928, 22.855], [6.16, 8.184, 22.814], [0.848, 4.678, 24.62], [4.139, 4.674, 21.886], [4.146, 1.181, 21.907], [6.699, 9.928, 18.334], [8.903, 4.666, 19.723], [3.809, 4.911, 17.756], [8.099, 8.081, 18.145], [9.573, 8.183, 23.556], [9.216, 8.145, 19.909], [3.215, 4.684, 23.732], [2.392, 9.805, 18.104], [3.152, 1.025, 20.015], [2.637, 9.899, 21.932], [3.155, 8.177, 19.975], [4.98, 6.611, 17.186], [3.84, 8.254, 17.759], [5.119, 9.945, 21.373], [0.847, 1.183, 24.629], [9.325, 1.214, 19.94], [10.247, 3.18, 19.538], [2.858, 9.686, 13.46], [2.469, 6.62, 18.008], [1.886, 2.93, 23.78], [0.846, 8.177, 24.627], [7.724, 9.929, 20.201], [1.641, 9.882, 20.02], [5.403, 4.997, 19.255], [7.591, 2.985, 20.082], [2.648, 2.942, 21.876], [5.608, 8.3, 18.991], [1.13, 5.456, 14.445], [1.638, 2.042, 17.909], [7.242, 1.684, 13.273], [9.928, 8.965, 16.354], [5.395, 4.145, 16.769], [1.38, 4.037, 10.804], [9.797, 3.904, 15.162], [8.423, 1.008, 18.187], [2.573, 9.674, 11.052], [7.398, 10.28, 16.344], [6.004, 0.143, 11.507], [5.297, 10.505, 14.721], [9.818, 2.166, 13.359], [7.31, 4.685, 15.157], [0.444, 2.591, 16.299]]}, "run_times": ["melt and quench of 2 cells with the learned potential PET-MAD, 64 runs (160 atoms): 1,938 to 5,224 s each on 4 vCPUs (AMD EPYC, Intel Xeon).", "r²SCAN relaxation, 127 runs (160 atoms): 118 to 1,087 s each on 16 vCPUs (AMD EPYC, Intel Xeon).", "HSE06 single point, 4 runs (160 atoms): 480 to 941 s each on 16 vCPUs (AMD EPYC, Intel Xeon)."]}